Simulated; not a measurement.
{"fragment": "CHCCH2O", "formula": "C3H3O", "face": "Co(0001)", "about": "Part of a network of reactions for the thermal atomic layer deposition of Co on itself. The slab was cut from the crystal at rev-vdW-DF2's lattice (a = 2.478, c = 4.003 Å), and is 6.0 Å thick, with its lowest 50% of atoms held. It's a magnet in rev-vdW-DF2, with up to 1.7 μB on an atom, and the learned potentials that proposed its structures take no spin. In rev-vdW-DF2's tests of this slab with Cl, CO and an adatom, a finer k-mesh than the energies' moved an energy of adsorption by up to 0.02 eV (1.2%), a wider cell (where the site was the same) by 0.01 eV (0.7%), and more held layers by 0.02 eV (0.9%), where the percentages are of those energies' mean size. r²SCAN+rVV10 makes the clean slab a stronger magnet than rev-vdW-DF2 does (1.80 μB an atom against 1.67), and can stand apart on it: counted from CH₄ and H₂, it puts a C atom 0.67 eV higher, against at most 0.13 on the pure metals without spin.", "method": "Plane-wave PAW DFT. rev-vdW-DF2 made the structures and vibrations, from starts that learned potentials proposed, and r²SCAN+rVV10, optB88-vdW and RPBE are single points on those structures. optB88-vdW is close kin to rev-vdW-DF2, so their agreement shows little, and RPBE has no dispersion, so it binds large fragments too weakly. A star marks what is adsorbed. Each fragment is alone in its cell on a clean face, where a film that grows is crowded and rough. Energies are electronic, with no zero-point energy unless they say so. The slab is Co64, with its lowest 32 atoms held, in a cell of 0.85 nm² by 22.5 Å, with a dipole correction. Its k-mesh is 2×2 shifted for structures and 3×3 shifted for energies, which are extrapolated from a Gaussian smearing of 0.2 eV. Each energy had a search for lower electronic states. rev-vdW-DF2's also tested for a magnet, and the other methods have spin only where it found one. Free molecules and solids were relaxed in rev-vdW-DF2 too, in cells and meshes of their own, and each method has one cutoff for them and the slab. Atoms count as bonded within 1.22 times the sum of their covalent radii plus 0.1 Å, and hollows of different stacking aren't told apart. Wavenumbers are with the slab held still, so by the reduced mass the stretch of a bond to one of its atoms is too low, by up to about half where that atom is much the lighter.", "search": "The learned potential PET-MAD relaxed 112 starts, which were made by docking it at random sites. It then tried 64 changes to the lowest. Another learned potential relaxed 144 more starts. DFT relaxed 5 of the proposed structures.", "known_errors": ["Against 9 binding energies of H, O and small molecules on Ru, Rh and Ir, derived from measurements, the mean absolute error was 0.33 eV (29% of the mean size) in rev-vdW-DF2, 0.49 (43%) in r²SCAN+rVV10, 0.33 (29%) in optB88-vdW and 0.29 (25%) in RPBE. In rev-vdW-DF2, all of them were too strong. RPBE's error is mostly that of NH₃ and two alkanes, which it binds too weakly or not at all. In rev-vdW-DF2, 7 differences between them of over 0.2 eV (0.61 on average) were 25% off, and 100% had the right sign. So rev-vdW-DF2 missed our pass mark (0.2 eV and 25%, with differences under 50% off and 85% right in sign). Trends between faces are barely tested. No measured case had a halogen, a precursor or a large ligand, or was on Mo or a compound.", "A random 75 early fragments were searched again, about three times as hard and from another seed. In rev-vdW-DF2 that found a state over 0.1 eV lower (3% of a mean formation energy) in 6 of them, by at most 0.8 eV. The larger ones among them had had about 50 to 65 starts on PET-MAD, where later ones have 112."], "first_starts_that_became_something_else_on_PET-MAD": {"CHCCHO* + H*": 22, "CHCCO* + 2 H*": 2, "HCO* + CHC* + H*": 1}, "formation_energy_eV": {"reaction": "3 CH4(g) + H2O(g) → CHCCH2O* + 5.5 H2(g)", "rev-vdW-DF2": 3.11, "r²SCAN+rVV10": 3.21, "optB88-vdW": 3.15, "RPBE": 4.75, "range": "1.64 eV, 46% of their mean size (0.10 eV without RPBE)", "signs": "agree"}, "in_rev-vdW-DF2": {"bonded": "C to 3 Co (×2); O to 3 Co", "bonds_to_the_slab_Å": {"C1–Co(s)": [2.02, 2.04, 2.05], "C3–Co(s)": [1.98, 2.04, 2.06], "O7–Co(s)": [1.99, 2.07, 2.14]}, "own_bonds_Å": {"C1–H2": 1.1, "C1–C3": 1.39, "C3–C4": 1.51, "C4–H5": 1.1, "C4–H6": 1.1, "C4–O7": 1.46}, "bader_charge_e": -1.23, "bader_charges_e": {"C1": -0.41, "H2": 0.08, "C3": -0.41, "C4": 0.46, "H5": 0.04, "H6": 0.04, "O7": -1.03}, "work_function_eV": {"clean": 5.21, "with_it": 4.5}, "d_band_centre_of_the_bonded_atoms_when_clean_eV": -1.39, "moment_of_the_cell_μB": {"clean": 106.89, "with_it": 105.83}, "largest_move_of_a_slab_atom_Å": 0.12, "wavenumbers_cm-1": "165 182 253 278 329 349 383 478 531 745 829 847 939 1003 1145 1262 1332 1410 2909 2970 2985", "poses_and_their_eV_above_it_on_the_structures_mesh": [["C to 3 Co (×2); O to 3 Co", 0.0], ["C to 3 Co (×2); O to 3 Co", 0.02], ["C to 3 Co (×2); O to 3 Co", 0.05]], "structure_Å": "C1 0.00 0.00 1.49; H2 0.47 0.33 2.43; C3 -1.25 -0.60 1.41; C4 -2.43 -0.73 2.34; H5 -2.46 -1.69 2.87; H6 -2.46 0.11 3.06; O7 -3.62 -0.62 1.49; Co(s) 0.07 -1.50 0.11; Co(s) -1.18 0.80 0.01; Co(s) 1.28 0.67 0.07; Co(s) -2.40 -1.48 -0.03; Co(s) -4.89 -1.48 0.10; Co(s) -3.68 0.76 0.06"}, "run_times": ["a search for a fragment's poses with the learned potential PET-MAD (71 atoms): 877 s on 16 vCPUs (Intel Xeon).", "relaxations with a learned potential, and not DFT (71 atoms): 16 s on one shared H100.", "rev-vdW-DF2 relaxation of a slab, 6 runs (64 to 71 atoms): 82 to 541 s each on 16 vCPUs (AMD EPYC, Intel Xeon).", "rev-vdW-DF2 single point on a slab, with a search for lower electronic states, 3 runs (64 to 71 atoms): 138 to 534 s each on 16 vCPUs (Intel Xeon).", "r²SCAN+rVV10 single point on a slab, with a search for lower electronic states, 2 runs (64 to 71 atoms): 241 to 1,022 s each on 16 vCPUs (AMD EPYC, Intel Xeon).", "optB88-vdW single point on a slab, with a search for lower electronic states, 2 runs (64 to 71 atoms): 270 to 277 s each on 16 vCPUs (AMD EPYC, Intel Xeon).", "RPBE single point on a slab, with a search for lower electronic states, 2 runs (64 to 71 atoms): 124 to 235 s each on 16 vCPUs (AMD EPYC).", "rev-vdW-DF2 force constants of an adsorbate by finite differences in the DFT code, 2 runs (71 atoms): 476 to 1,372 s each on 16 vCPUs (Intel Xeon)."]}